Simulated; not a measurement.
{"formula": "MgInGa2", "space_group": "P4/mmm", "property": "relaxed structure and formation energy", "method": {"name": "r²SCAN", "program": "dft", "known_error": "On alloys and other crystals with few anions or none in our tests, it missed measured formation enthalpies by 0.05 eV per atom and volumes by 1.5% on average. Its competing phases and elements may have used any of our builds. Put on one zero, their energies agreed within 0.13 meV per atom in nine of ten, but about one magnetic run in fifty ended in another state."}, "notes": ["A learned potential took the relaxation's first steps, and DFT finished it. No distortion of lower symmetry was looked for, except any that an order of spins or orbitals brings, so the crystal may be unstable against one.", "The hull is built from a list of measured and predicted phases of these elements, in the same method. Most of those were relaxed by a learned potential and then loosely by DFT, which in a few left the potential's cell as it was.", "The states at the Fermi level are averaged over about 0.1 eV.", "The formation energy is relative to hcp Mg, tetragonal In and α-Ga.", "Our list of phases has no other structure of this formula, so none was compared."], "values": {"formation_energy_eV_per_atom": -0.024, "energy_above_hull_meV_per_atom": 92, "cohesive_energy_eV_per_atom": 2.47, "band_gap_eV": 0.0, "states_at_fermi_level_per_eV_per_atom": 0.35, "unenhanced_sommerfeld_coefficient_mJ_per_K2_per_mol_of_atoms": 0.83, "density_g_per_cm3": 5.77, "volume_Å3_per_atom": 20.06, "magnetic_order": "none", "dimensions_of_bonding": 3, "is_polar": false, "nearest_neighbours_Å": {"In–Ga": 3.03, "Mg–Ga": 3.03}, "neighbours": {"Mg": "8 Ga at 3.03 Å and 4 In at 3.10 Å [cuboctahedron]", "In": "8 Ga at 3.03 Å and 4 Mg at 3.10 Å [cuboctahedron]", "Ga": "4 Mg at 3.03 Å, 4 In at 3.03 Å and 4 Ga at 3.10 Å [cuboctahedron]"}, "lowest_mixture_of_other_formulas": [{"formula": "Mg2Ga5", "space_group": "I4/mmm", "share_of_atoms": 0.583, "formation_energy_eV_per_atom": -0.137, "structure_is_from": "the Materials Project"}, {"formula": "MgInGa", "space_group": "F-43m", "share_of_atoms": 0.25, "formation_energy_eV_per_atom": -0.144, "structure_is_from": "Alexandria"}, {"formula": "In", "share_of_atoms": 0.167}], "energy_above_that_mixture_meV_per_atom": 92}, "structure": {"cell": {"a": 4.38, "c": 4.181}, "sites": [["Mg", "1a", 0, 0, 0], ["In", "1c", 0.5, 0.5, 0], ["Ga", "2e", 0, 0.5, 0.5]], "relaxed_in": "r²SCAN", "before_relaxation": {"source": "a calculated one from the Alexandria database", "space_group": "P4/mmm", "cell": {"a": 4.458, "c": 4.21}, "sites": [["Mg", "1a", 0, 0, 0], ["In", "1c", 0.5, 0.5, 0], ["Ga", "2e", 0, 0.5, 0.5]]}}, "notes_on_the_results": {"notes": ["No moments survive from a start with parallel spins."]}, "run_times": {"relaxation_and_ground_state": ["The learned potential PET-MAD, first guess at the structure, which DFT may not use (4 atoms): 12 s on 4 vCPUs (AMD EPYC).", "r²SCAN single point, 3 runs (4 atoms): from 5 s (384 k-points, light settings) to 8 s (384 k-points, spin-polarised, light settings) on 4 vCPUs (AMD EPYC), summing to 19 s.", "r²SCAN relaxation (4 atoms, 432 k-points, 5 steps): 12 s on 4 vCPUs (AMD EPYC).", "r²SCAN relaxation (4 atoms, 2,592 k-points, 5 steps): 10 s on 16 vCPUs (AMD EPYC).", "r²SCAN single point with band energies (4 atoms, 588 k-points, bands at 258 k-points): 10 s on 4 vCPUs (AMD EPYC).", "Together these used 6.2 vCPU-minutes."]}}